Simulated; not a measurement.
{"material": "amorphous Ti₀.₉Sc₀.₁O₁.₉₅ on monolayer WSe₂", "family": "amorphous insulators on monolayer channels", "design": {"channel": "WSe2", "host": "Ti", "guest": "Sc", "share": 0.1, "nitrogen": 0}, "what": "one cell of amorphous Ti₀.₉Sc₀.₁O₁.₉₅", "formula": "Sc4Ti32O70", "method": "Quenched from the melt with the learned potential PET-MAD, which also gave the vibrations, and relaxed with its cell in r²SCAN (our DFT code). The gap with vibrations is from one snapshot, so its difference from the gap at rest is noisy. A gap is at Γ. It passes over one filled level for every 20 anions, and up to as many empty ones that are spread over fewer than ten atoms. Our DFT code is version 0.2.0, and VASP is version 6.6.1, in our patched build r10. PET-MAD gives forces in two ways, as the gradient of its energy and by a quicker direct prediction, which needn't agree with it. This cell was quenched with the gradient, and the glasses in the method's own check against measurements with the direct forces. The optical permittivity is from r²SCAN in VASP.", "check_against_measurements": {"summary": "This method failed its check, against 20 barriers for holes by photoemission on MoS₂ and WS₂ of one or more layers. A change of insulator was 1.31 eV off (root mean square), where 0.5 was allowed and predicting no change gives 1.28. The values were 1.0 eV off, and the worst, one each of TiO₂ and ZnO, 2.5 eV. Three changes of channel on silica were 0.95 eV off, against 0.57. Six conduction edges by internal photoemission were from 0.4 eV too low to 1.4 eV too high. These figures are from before hydrogen was tethered to the anions in the melt. The channel's gap, which the barrier for electrons subtracts, is unchecked, as are the density, the permittivity and the bonds.", "properties": {}}, "caveats": ["By our own rule, a cell is partly crystallised if its cations' strongest Bragg peak is over half a perfect crystal's. Glassy ones have 0.15 to 0.4 of it, and some lie between.", "The hybrid's gaps of these glasses can miss those of real films by about 2 eV either way. Silica's is 9.9 eV against a measured 8.9 (Afanas'ev and Stesmans, 2000)."], "quench_ps": 14.4, "partly_crystallised": false, "density_g_cm3": 3.262, "optical_permittivity_zz": 4.425, "gap_ev": {"r2scan": 3.345, "hse06": 4.538, "dielectric_dependent_pbe0": 5.072, "dielectric_dependent_pbe0_with_vibrations": 4.776}, "cations": {"Sc": {"anions_around": 5.5, "median_bond_angstrom": 2.075}, "Ti": {"anions_around": 5.219, "median_bond_angstrom": 1.911}}, "largest_force_left_ev_angstrom": 0.04, "structure_from_learned_potential": {"lattice_angstrom": [[11.239, 0.0, 0.0], [0.0, 11.239, 0.0], [0.0, 0.0, 11.239]], "sites_fractional": [["O", 0.9495, 0.8589, 0.3465], ["Sc", 0.7264, 0.9373, 0.8611], ["Ti", 0.9531, 0.0331, 0.3268], ["Ti", 0.9705, 0.8061, 0.6844], ["Ti", 0.8847, 0.0911, 0.6554], ["Ti", 0.6491, 0.4743, 0.7158], ["O", 0.635, 0.845, 0.7307], ["O", 0.5005, 0.1851, 0.1396], ["O", 0.36, 0.6903, 0.5298], ["O", 0.4124, 0.9619, 0.6643], ["O", 0.3132, 0.2391, 0.0469], ["O", 0.3264, 0.4486, 0.7628], ["O", 0.6413, 0.8781, 0.5056], ["Ti", 0.2471, 0.9596, 0.2857], ["O", 0.1874, 0.6024, 0.8521], ["Ti", 0.8562, 0.377, 0.5297], ["Sc", 0.7455, 0.6378, 0.5273], ["Ti", 0.37, 0.3578, 0.6361], ["Sc", 0.733, 0.4424, 0.0622], ["Ti", 0.4287, 0.2349, 0.2837], ["O", 0.9722, 0.9693, 0.1469], ["O", 0.8767, 0.9283, 0.734], ["O", 0.3407, 0.3708, 0.2474], ["O", 0.8798, 0.0187, 0.4925], ["O", 0.383, 0.9259, 0.1611], ["Ti", 0.7857, 0.8772, 0.4348], ["Ti", 0.1893, 0.6378, 0.2365], ["O", 0.7241, 0.3147, 0.4753], ["O", 0.0385, 0.0958, 0.6903], ["Ti", 0.5961, 0.7014, 0.8197], ["O", 0.1624, 0.8107, 0.2276], ["O", 0.9986, 0.6398, 0.2562], ["O", 0.5113, 0.233, 0.4182], ["O", 0.571, 0.7757, 0.175], ["O", 0.3889, 0.0228, 0.9393], ["Ti", 0.4106, 0.1023, 0.7938], ["O", 0.7515, 0.7505, 0.8965], ["Ti", 0.6632, 0.2021, 0.8453], ["Ti", 0.0689, 0.0236, 0.0202], ["O", 0.6232, 0.6317, 0.6615], ["O", 0.107, 0.0399, 0.3419], ["O", 0.0116, 0.3655, 0.4243], ["O", 0.4522, 0.6317, 0.056], ["Ti", 0.4839, 0.314, 0.0226], ["Ti", 0.3706, 0.5834, 0.4167], ["O", 0.1018, 0.3185, 0.1711], ["O", 0.1233, 0.8307, 0.6444], ["O", 0.0888, 0.5318, 0.61], ["O", 0.0402, 0.726, 0.0412], ["Ti", 0.2456, 0.3757, 0.1174], ["O", 0.4383, 0.2078, 0.6464], ["O", 0.7589, 0.7224, 0.3614], ["O", 0.7132, 0.9618, 0.039], ["O", 0.7535, 0.9567, 0.2922], ["O", 0.2963, 0.9096, 0.4213], ["O", 0.3495, 0.6587, 0.2646], ["O", 0.5369, 0.8242, 0.9349], ["Ti", 0.3614, 0.0774, 0.085], ["O", 0.325, 0.4328, 0.4911], ["Ti", 0.8831, 0.6854, 0.9643], ["Ti", 0.8396, 0.5961, 0.2775], ["O", 0.7991, 0.1153, 0.8136], ["O", 0.5263, 0.5606, 0.3589], ["O", 0.6584, 0.0997, 0.5886], ["Ti", 0.1473, 0.437, 0.4972], ["O", 0.0794, 0.3647, 0.8311], ["O", 0.9825, 0.7152, 0.8224], ["O", 0.5549, 0.4328, 0.1237], ["O", 0.4387, 0.6519, 0.8152], ["O", 0.5839, 0.0514, 0.7998], ["O", 0.3656, 0.4337, 0.9903], ["Ti", 0.16, 0.4704, 0.7498], ["Ti", 0.7113, 0.8663, 0.1611], ["Ti", 0.1348, 0.7556, 0.9182], ["O", 0.7026, 0.5828, 0.1777], ["O", 0.2893, 0.7541, 0.9807], ["O", 0.4852, 0.2363, 0.8742], ["O", 0.1072, 0.915, 0.9069], ["O", 0.6736, 0.3026, 0.7237], ["O", 0.8613, 0.4252, 0.1982], ["O", 0.7979, 0.4903, 0.6385], ["O", 0.896, 0.253, 0.6228], ["O", 0.0431, 0.1547, 0.934], ["O", 0.638, 0.5322, 0.8647], ["Ti", 0.3452, 0.5878, 0.9251], ["Ti", 0.4424, 0.8017, 0.0566], ["Sc", 0.2899, 0.8442, 0.582], ["Ti", 0.9946, 0.8059, 0.2032], ["O", 0.198, 0.0428, 0.1084], ["O", 0.8669, 0.7592, 0.5647], ["O", 0.1887, 0.5559, 0.3793], ["O", 0.9068, 0.1824, 0.275], ["O", 0.526, 0.4155, 0.6111], ["O", 0.6692, 0.2907, 0.9838], ["Ti", 0.9714, 0.3256, 0.2619], ["Ti", 0.5756, 0.9604, 0.6358], ["O", 0.1895, 0.3315, 0.6263], ["O", 0.8598, 0.5359, 0.9763], ["Ti", 0.5959, 0.2466, 0.5565], ["O", 0.1993, 0.5389, 0.1118], ["Ti", 0.1063, 0.2033, 0.7926], ["Ti", 0.5405, 0.5924, 0.199], ["O", 0.2574, 0.1554, 0.7939], ["O", 0.835, 0.52, 0.4177], ["O", 0.3298, 0.1135, 0.2814], ["O", 0.8398, 0.7609, 0.128]]}, "structure_after_r2scan": {"lattice_angstrom": [[11.355, -0.133, 0.192], [-0.133, 11.397, -0.283], [0.192, -0.283, 11.149]], "sites_fractional": [["O", 0.9492, 0.8591, 0.3485], ["Sc", 0.7288, 0.943, 0.8577], ["Ti", 0.9531, 0.0315, 0.3314], ["Ti", 0.9757, 0.8118, 0.6918], ["Ti", 0.8919, 0.0935, 0.6552], ["Ti", 0.6476, 0.4752, 0.7146], ["O", 0.6285, 0.8466, 0.7374], ["O", 0.4983, 0.191, 0.1368], ["O", 0.3587, 0.7043, 0.5301], ["O", 0.4115, 0.9687, 0.663], ["O", 0.3145, 0.2386, 0.0515], ["O", 0.3246, 0.4432, 0.7638], ["O", 0.6459, 0.8721, 0.5118], ["Ti", 0.2444, 0.9645, 0.2848], ["O", 0.1874, 0.5931, 0.8535], ["Ti", 0.8574, 0.3711, 0.5302], ["Sc", 0.7661, 0.6333, 0.5398], ["Ti", 0.3706, 0.3636, 0.6262], ["Sc", 0.7421, 0.4352, 0.0632], ["Ti", 0.4221, 0.2424, 0.2827], ["O", 0.9745, 0.9634, 0.1509], ["O", 0.8843, 0.9333, 0.7454], ["O", 0.3393, 0.3763, 0.2494], ["O", 0.8762, 0.0162, 0.4969], ["O", 0.3811, 0.9309, 0.1584], ["Ti", 0.7874, 0.8681, 0.4352], ["Ti", 0.1842, 0.6429, 0.2402], ["O", 0.7275, 0.3085, 0.4719], ["O", 0.0438, 0.1024, 0.6911], ["Ti", 0.5958, 0.7036, 0.8213], ["O", 0.156, 0.8144, 0.2247], ["O", 0.9942, 0.6416, 0.2544], ["O", 0.5034, 0.2505, 0.4157], ["O", 0.5752, 0.7722, 0.1755], ["O", 0.3875, 0.0307, 0.9315], ["Ti", 0.4079, 0.1097, 0.7872], ["O", 0.7495, 0.7523, 0.8925], ["Ti", 0.6617, 0.2069, 0.8353], ["Ti", 0.0728, 0.0145, 0.0253], ["O", 0.6314, 0.6303, 0.6625], ["O", 0.1045, 0.0422, 0.3455], ["O", 0.0145, 0.3638, 0.4215], ["O", 0.4491, 0.6259, 0.0611], ["Ti", 0.4812, 0.3156, 0.0219], ["Ti", 0.3623, 0.5972, 0.4116], ["O", 0.1026, 0.3157, 0.1703], ["O", 0.1258, 0.838, 0.6447], ["O", 0.0897, 0.5256, 0.617], ["O", 0.0365, 0.7172, 0.0383], ["Ti", 0.2469, 0.3778, 0.1206], ["O", 0.4322, 0.2153, 0.6447], ["O", 0.7665, 0.7091, 0.3735], ["O", 0.7195, 0.9651, 0.0372], ["O", 0.7541, 0.9436, 0.2949], ["O", 0.2916, 0.9169, 0.4182], ["O", 0.3366, 0.6806, 0.2703], ["O", 0.5299, 0.8212, 0.9456], ["Ti", 0.3616, 0.0792, 0.0819], ["O", 0.3254, 0.4507, 0.4896], ["Ti", 0.8782, 0.6861, 0.9579], ["Ti", 0.8437, 0.5832, 0.2825], ["O", 0.7968, 0.1214, 0.8005], ["O", 0.5136, 0.5678, 0.3452], ["O", 0.6345, 0.0987, 0.5747], ["Ti", 0.1506, 0.4386, 0.4944], ["O", 0.0797, 0.3544, 0.8337], ["O", 0.9854, 0.7141, 0.8203], ["O", 0.56, 0.4359, 0.1138], ["O", 0.4392, 0.6457, 0.8186], ["O", 0.5846, 0.0546, 0.7966], ["O", 0.3646, 0.4287, 0.9906], ["Ti", 0.1598, 0.4586, 0.7485], ["Ti", 0.7129, 0.8668, 0.1533], ["Ti", 0.1383, 0.7455, 0.9195], ["O", 0.7124, 0.5785, 0.1801], ["O", 0.2875, 0.7439, 0.9883], ["O", 0.4877, 0.2407, 0.8704], ["O", 0.1156, 0.9047, 0.9103], ["O", 0.6693, 0.3042, 0.7145], ["O", 0.8652, 0.4174, 0.1963], ["O", 0.8028, 0.4867, 0.6438], ["O", 0.8977, 0.2482, 0.6145], ["O", 0.0372, 0.1432, 0.9484], ["O", 0.6313, 0.5361, 0.863], ["Ti", 0.3445, 0.5811, 0.927], ["Ti", 0.4384, 0.7942, 0.0692], ["Sc", 0.2878, 0.856, 0.5787], ["Ti", 0.9923, 0.8033, 0.2005], ["O", 0.1997, 0.0429, 0.1103], ["O", 0.8757, 0.7645, 0.5712], ["O", 0.1841, 0.5604, 0.3797], ["O", 0.9097, 0.1758, 0.2775], ["O", 0.5272, 0.4178, 0.608], ["O", 0.6751, 0.2887, 0.9778], ["Ti", 0.971, 0.3193, 0.2611], ["Ti", 0.5739, 0.9592, 0.6385], ["O", 0.1946, 0.3344, 0.614], ["O", 0.8526, 0.5378, 0.9673], ["Ti", 0.592, 0.2472, 0.5512], ["O", 0.202, 0.5376, 0.1158], ["Ti", 0.1049, 0.1945, 0.8108], ["Ti", 0.5499, 0.5944, 0.1912], ["O", 0.2564, 0.1555, 0.7991], ["O", 0.8436, 0.5116, 0.4221], ["O", 0.3258, 0.1192, 0.2844], ["O", 0.8384, 0.7646, 0.1206]]}, "run_times": ["r²SCAN and HSE06 on the channel in our DFT code, 2 runs (3 to 12 atoms): 24 to 45 s each on 16 vCPUs (AMD EPYC, Intel Xeon).", "melt and quench of the film with PET-MAD, 16 runs (136 atoms): 1,655 to 2,268 s each on 4 vCPUs (AMD EPYC).", "relaxation of the sheet on the film with PET-MAD and D3, 16 runs (172 atoms): 374 to 688 s each on 4 vCPUs (AMD EPYC, Intel Xeon).", "r²SCAN+rVV10 relaxation of the stack in our DFT code, 16 runs (172 atoms): 77 to 213 s each on 16 vCPUs (AMD EPYC, Intel Xeon).", "melt, quench and vibrations of the glass with PET-MAD, on its energy's gradient, 6 runs (106 atoms): 3,785 to 3,989 s each on 4 vCPUs (AMD EPYC).", "r²SCAN relaxation of the glass in our DFT code, 6 runs (106 atoms): 157 to 917 s each on 16 vCPUs (AMD EPYC, Intel Xeon).", "levels of the glass in our DFT code, once with HSE06 and twice with dielectric-dependent PBE0, 6 runs (106 atoms): 268 to 999 s each on 16 vCPUs (AMD EPYC, Intel Xeon)."]}